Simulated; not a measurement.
{"formula": "ZrSnS3", "space_group": "P2_1/m", "property": "Mössbauer parameters", "of": {"nucleus": "119Sn"}, "method": {"name": "r²SCAN+rVV10", "program": "dft", "known_error": "In our tests its isomer shifts missed 27 measured ones by 0.12 mm/s on average, and its splittings were typically a quarter off, and too large for tin(II)."}, "notes": ["The parameters are for atoms at rest. Velocities are for the γ ray of 23.87 keV. The splitting has the sign of eQVzz, for the excited level's tabulated quadrupole moment Q of −132 mb (Stone, IAEA, INDC(NDS)-0833, 2021).", "The isomer shift is against CaSnO₃ or SnO₂, from the density at the nucleus by a straight line that is fitted to the measured shifts of 27 sites. How well it ranks similar crystals hasn't been tested.", "Spin–orbit coupling is left out, which can move the gradients at and beside Sn. In our tests it moved some heavy elements' by next to nothing, and Bi's in Bi₂Se₃ by over half."], "caution": "The crystal's structure or ground state is in some doubt; see the notes after the results.", "values": {"sites": {"Sn": {"isomer_shift_mm_per_s": 3.49, "quadrupole_splitting_mm_per_s": -1.02, "Vzz_1e21_V_per_m2": 11.2, "asymmetry": 0.8, "Vzz_axis": "towards a neighbouring S"}}}, "structure": {"cell": {"a": 7.215, "b": 3.723, "c": 8.948, "beta": 92.67}, "sites": [["Zr", "2e", 0.0651, 0.25, 0.1909], ["Sn", "2e", 0.4548, 0.25, 0.8016], ["S", "2e", 0.0917, 0.25, 0.6732], ["S", "2e", 0.3743, 0.25, 0.3418], ["S", "2e", 0.7973, 0.25, 0.9804]], "relaxed_in": "r²SCAN+rVV10", "starting_structure": "a calculated one from the Alexandria database"}, "ground_state": {"method": "r²SCAN+rVV10", "program": "dft", "energy_above_hull_meV_per_atom": 80, "magnetic_order": "none"}, "notes_on_the_results": {"notes": ["By Löwdin's projections, Sn's valence shell holds 1.82 s and 1.68 p electrons, of which the p orbital along the axis of Vzz holds 0.51 electrons, and the two across it 0.58 each on average. These counts move charge from anions to cations, so they compare only between sites with like neighbours, and to about 0.03 electron. In our tests an imbalance of under 0.2 electron followed the gradient poorly. In a few test crystals an s electron was worth about +3.6 mm/s of shift, and a p electron −0.4.", "The remaining notes are on the crystal's structure and ground state.", "The crystal lies 80 meV per atom above another structure of this formula, a measured one (COD 2001131) in space group Pnma.", "In r²SCAN+rVV10, a gap as narrow as this crystal's is often half the real one, or less."]}, "run_times": {"this_property": ["r²SCAN+rVV10 single point with electric field gradients (10 atoms, 150 k-points): 16 s on 4 vCPUs (AMD EPYC).", "r²SCAN+rVV10 single point (10 atoms, 150 k-points): 22 s on 4 vCPUs (AMD EPYC).", "Together these used 2.5 vCPU-minutes."]}}